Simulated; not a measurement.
{"formula": "W2MoTe6", "space_group": "P-6m2", "property": "phonon spectrum", "method": {"name": "harmonic phonons by finite displacements in r²SCAN+rVV10", "program": "Our DFT code for the forces and phonopy 4.13 for the interpolation, with our own scripts for the force constants and sums", "known_error": "In our tests of r²SCAN, 11 of 136 crystals with a measured structure had an imaginary mode, and in 7 crystals whose lowest mode was at 20i to 73i cm⁻¹, VASP's lay within 9 cm⁻¹ of it."}, "notes": ["The force constants are from frozen waves at 4 distinct wavevectors, on a superlattice that is at least 7 Å across.", "The LO–TO splitting is from Born charges and ε∞ found by perturbation theory in our DFT code with r²SCAN.", "The optical frequencies at Γ are without the shift of the longitudinal modes.", "The zone's boundary is listed only where a wave doubles the cell.", "The dispersion's lines are in the reciprocal axes of the conventional cell, and run from Γ up to the wave that doubles the primitive cell. A point with * is interpolated, which is least sure for the lowest branches, and can make a real mode imaginary. At ζ = 0 the longitudinal modes have their shift for that direction. On a superlattice under 10 Å across, a low mode with * can be off by half or more, as one was in our test of HfVGe.", "A negative frequency is an imaginary one.", "The values leave out spin–orbit coupling.", "The remaining notes are on the crystal's structure and ground state.", "Without spin–orbit coupling, a narrow gap in r²SCAN+rVV10 of a compound of Sb, Te, Hg or Tl can be too wide as well as too narrow.", "With spin–orbit coupling a gap in r²SCAN+rVV10 is usually too narrow, so it needn't be nearer the real one than the gap without."], "caution": "Some of these results are doubtful; see the notes after them.", "values": {"has_imaginary_modes": true, "most_imaginary_frequency_cm-1": -7, "most_imaginary_at": "A", "highest_frequency_cm-1": 293, "optical_frequencies_at_gamma_cm-1": [6, 6, 20, 20, 24, 30, 119, 119, 123, 123, 124, 124, 176, 181, 182, 200, 200, 200, 200, 238, 238, 245, 247, 292], "highest_longitudinal_frequency_at_gamma_cm-1": 293, "frequencies_at_zone_boundary_cm-1": {"A": [-7, -7, 11, 11, 14, 16, 20, 20, 32, 119, 119, 123, 123, 124, 124, 176, 182, 182, 200, 200, 200, 200, 238, 238, 247, 247, 293], "L": [72, 72, 79, 80, 82, 100, 100, 106, 108, 133, 139, 139, 151, 156, 159, 166, 172, 172, 196, 196, 208, 208, 214, 214, 235, 241, 256], "M": [72, 72, 79, 80, 82, 99, 101, 106, 108, 133, 139, 139, 151, 157, 158, 166, 172, 172, 196, 196, 208, 208, 214, 214, 235, 241, 256]}, "dispersion_cm-1": {"(ζ, 0, 0)": {"ζ = 0": [0, 0, 0, 6, 6, 20, 20, 24, 30, 119, 119, 123, 123, 123, 123, 176, 181, 182, 200, 200, 200, 203, 238, 242, 245, 247, 292], "ζ = 1/4*": [50, 50, 57, 61, 64, 67, 73, 73, 89, 126, 131, 132, 143, 148, 149, 162, 165, 166, 198, 198, 211, 212, 229, 229, 237, 248, 274], "ζ = 1/2": [72, 72, 79, 80, 82, 99, 101, 106, 108, 133, 139, 139, 151, 157, 158, 166, 172, 172, 196, 196, 208, 208, 214, 214, 235, 241, 256]}, "(ζ, ζ, 0)": {"ζ = 0": [0, 0, 0, 6, 6, 20, 20, 24, 30, 119, 119, 123, 123, 123, 123, 176, 181, 182, 200, 200, 200, 203, 238, 242, 245, 247, 292], "ζ = 1/3*": [78, 80, 98, 101, 102, 102, 104, 110, 119, 145, 148, 149, 150, 153, 155, 155, 158, 158, 195, 195, 209, 210, 211, 212, 230, 243, 252], "ζ = 1/2": [72, 72, 79, 80, 82, 99, 101, 106, 108, 133, 139, 139, 151, 157, 158, 166, 172, 172, 196, 196, 208, 208, 214, 214, 235, 241, 256]}, "(0, 0, ζ)": {"ζ = 0": [0, 0, 0, 6, 6, 20, 20, 24, 30, 119, 119, 123, 123, 123, 123, 176, 181, 182, 200, 200, 200, 200, 238, 238, 247, 247, 293], "ζ = 1/4*": [-6, -6, 8, 9, 9, 20, 20, 21, 31, 119, 119, 123, 123, 124, 124, 176, 181, 182, 200, 200, 200, 200, 238, 238, 247, 247, 293], "ζ = 1/2": [-7, -7, 11, 11, 14, 16, 20, 20, 32, 119, 119, 123, 123, 124, 124, 176, 182, 182, 200, 200, 200, 200, 238, 238, 247, 247, 293]}}, "density_of_states": {"bin_width_cm-1": 20, "percent_of_modes": [0, 2, 4, 10, 12, 5, 9, 15, 9, 8, 12, 6, 6, 2, 0], "percent_imaginary": "<0.1"}, "mean_frequency_cm-1": null, "zero_point_energy_meV_per_atom": null, "vibrational_entropy_J_per_K_mol_atoms": null, "isochoric_heat_capacity_J_per_K_mol_atoms": null}, "structure": {"cell": {"a": 3.539, "c": 22.045}, "sites": [["W", "2g", 0, 0, 0.3221], ["Mo", "1c", "1/3", "2/3", 0], ["Te", "2g", 0, 0, 0.0815], ["Te", "2h", "1/3", "2/3", 0.2404], ["Te", "2h", "1/3", "2/3", 0.4037]], "relaxed_in": "r²SCAN+rVV10", "starting_structure": "a calculated one from the Alexandria database"}, "ground_state": {"method": "r²SCAN+rVV10", "program": "our DFT code", "energy_above_hull_meV_per_atom": 32, "magnetic_order": "none"}, "notes_on_the_results": {"notes": ["There are imaginary modes at 1 of the 4 wavevectors that were calculated. The lowest calculated mode is 7i cm⁻¹ at A. It has 61% of its kinetic energy on Te and 33% on W, and moves the atoms mostly perpendicular to c. So the crystal would probably distort at 0 K, unless zero-point motion prevents it. Heat can make such a structure stable, which harmonic phonons can't show.", "The sums over the modes don't count as values, since they need every mode to be real. With every imaginary mode taken as a real one of the same size, the sums over the zone give a mean frequency of 150 cm⁻¹, a zero-point energy of 27.8 meV per atom, and at 298 K an entropy of 36.5 and a heat capacity of 23.7 J/(K·mol of atoms). The lowest gap in the spectrum runs from 182 to 194 cm⁻¹."]}, "run_times": {"this_property": ["Our DFT code, r²SCAN+rVV10 single point (9 atoms, 200 k-points): 21 s on 4 vCPUs (AMD EPYC).", "Our DFT code, r²SCAN+rVV10 single point, 33 runs: from 16 s (9 atoms, 200 k-points) to 42 s (18 atoms, 100 k-points) on 16 vCPUs, summing to 16 min.", "Our DFT code, r²SCAN DFPT permittivity and Born charges with their ground state (9 atoms, 162 k-points, 1,600-point k-mesh for the field's response in a reduced basis): 5.9 min on 16 vCPUs (AMD EPYC).", "phonopy, phonon spectrum and thermal properties from given force constants (9 atoms): 2 s on 4 vCPUs (AMD EPYC).", "phonopy, phonon density of states from given force constants (9 atoms): 2 s on 4 vCPUs (AMD EPYC).", "phonopy, phonon dispersion from given force constants (9 atoms): 2 s on 4 vCPUs (AMD EPYC).", "Together these used 5.9 vCPU-hours."]}}